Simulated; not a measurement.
{"formula": "ZrNi4B", "space_group": "P6/mmm", "property": "relaxed structure and formation energy", "method": {"name": "r²SCAN", "program": "dft", "known_error": "On alloys and other crystals with few anions or none in our tests, it missed measured formation enthalpies by 0.05 eV per atom and volumes by 1.5% on average. Its competing phases and elements may have used any of our builds. Put on one zero, their energies agreed within 0.13 meV per atom in nine of ten, but about one magnetic run in fifty ended in another state."}, "notes": ["A learned potential took the relaxation's first steps, and DFT finished it. No distortion of lower symmetry was looked for, except any that an order of spins or orbitals brings, so the crystal may be unstable against one.", "The hull is built from a list of measured and predicted phases of these elements, in the same method. Most of those were relaxed by a learned potential and then loosely by DFT, which in a few left the potential's cell as it was.", "In our tests the cohesive energies of 22 transition metals missed by 0.4 eV per atom on average, and a compound carries its elements' errors in proportion.", "The states at the Fermi level are averaged over about 0.1 eV.", "A label such as Zr1 counts that element's sites, in the structure's order.", "Our list of phases has no other structure of this formula, so none was compared."], "structure": {"cell": {"a": 4.794, "c": 6.913}, "sites": [["Zr", "1a", 0, 0, 0], ["Zr", "1b", 0, 0, 0.5], ["Ni", "2c", "1/3", "2/3", 0], ["Ni", "6i", 0.5, 0, 0.2887], ["B", "2d", "1/3", "2/3", 0.5]], "relaxed_in": "r²SCAN", "before_relaxation": {"source": "a calculated one from the Alexandria database", "space_group": "P6/mmm", "cell": {"a": 4.838, "c": 6.99}, "sites": [["Zr", "1a", 0, 0, 0], ["Zr", "1b", 0, 0, 0.5], ["Ni", "2c", "1/3", "2/3", 0], ["Ni", "6i", 0.5, 0, 0.2896], ["B", "2d", "1/3", "2/3", 0.5]]}}, "values": {"formation_energy_eV_per_atom": -0.44, "energy_above_hull_meV_per_atom": 31, "cohesive_energy_eV_per_atom": 5.52, "band_gap_eV": 0.0, "states_at_fermi_level_per_eV_per_atom": 0.51, "unenhanced_sommerfeld_coefficient_mJ_per_K2_per_mol_of_atoms": 1.2, "density_g_per_cm3": 8.13, "volume_Å3_per_atom": 11.47, "magnetic_order": "none", "dimensions_of_bonding": 3, "is_polar": false, "nearest_neighbours_Å": {"Ni–B": 2.01, "Ni–Ni": 2.4, "Zr–B": 2.77, "Zr–Ni": 2.77}, "neighbours": {"Zr1": "18 Ni (6 at 2.77 and 12 at 3.12 Å) and 2 Zr at 3.46 Å", "Zr2": "6 B at 2.77 Å, 12 Ni at 2.81 Å and 2 Zr at 3.46 Å", "Ni1": "9 Ni (6 at 2.43 and 3 at 2.77 Å) and 3 Zr at 2.77 Å", "Ni2": "2 B at 2.01 Å (87° apart), 6 Ni (4 at 2.40 and 2 at 2.43 Å) and 4 Zr (2 at 2.81 and 2 at 3.12 Å) [1 more Ni at 2.92 Å]", "B": "6 Ni at 2.01 Å and 3 Zr at 2.77 Å [BNi₆Zr₃ tricapped trigonal prism]"}, "lowest_mixture_of_other_formulas": [{"formula": "Zr3Ni20B6", "space_group": "Fm-3m", "share_of_atoms": 0.604, "formation_energy_eV_per_atom": -0.426, "structure_is_from": "the Materials Project"}, {"formula": "ZrNi3", "space_group": "P6_3/mmc", "share_of_atoms": 0.333, "formation_energy_eV_per_atom": -0.441, "structure_is_from": "the Materials Project"}, {"formula": "ZrB2", "space_group": "P6/mmm", "share_of_atoms": 0.062, "formation_energy_eV_per_atom": -1.063, "structure_is_from": "the Materials Project"}], "energy_above_that_mixture_meV_per_atom": 31}, "notes_on_the_results": {"notes": ["The formation energy is relative to ω-Zr (lower in r²SCAN than its usual form), ferromagnetic fcc Ni and α-rhombohedral B.", "The relaxed crystal is itself among the listed phases, one from Alexandria.", "No lower state came from starting with parallel or opposed spins."]}, "run_times": {"relaxation_and_ground_state": ["The learned potential PET-OMat, first guess at the structure, which DFT may not use (12 atoms): 11 s on 4 vCPUs (Intel Xeon).", "r²SCAN single point, 9 runs (12 atoms): from 10 s (320 k-points, light settings) to 29 s (320 k-points, spin-polarised, light settings) on 4 vCPUs (AMD EPYC), summing to 2.5 min.", "r²SCAN single point, 4 runs (24 atoms, spin-polarised, light settings): from 9 s (192 k-points) to 23 s (256 k-points) on 16 vCPUs (AMD EPYC), summing to 69 s.", "r²SCAN relaxation (12 atoms, 384 k-points, 7 steps): 11 s on 16 vCPUs (AMD EPYC).", "r²SCAN single point with band energies (12 atoms, 384 k-points, bands at 152 k-points): 9 s on 16 vCPUs (AMD EPYC).", "Together these used 34 vCPU-minutes."]}}